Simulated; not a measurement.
{"formula": "LiAlVF6", "space_group": "P-31c", "property": "magnetic ground state among collinear orders", "method": {"name": "r²SCAN+U (U = 1 eV on V)", "program": "dft", "known_error": "On oxides and halides with a U in our tests, it told rightly whether a magnet has a net moment or is an antiferromagnet in 158 of 184, missed measured ordered moments by 0.3 μB on average, and gave an order to 10 of 11 that really have none. Its competing phases and elements may have used any of our builds. Put on one zero, their energies agreed within 0.13 meV per atom in nine of ten, but about one magnetic run in fifty ended in another state."}, "notes": ["The moments are spins alone, and a site's is that within a sphere whose radius is about 0.4 of its atom's shortest bond.", "In our tests on five chlorides and bromides, the gap in r²SCAN with a U was up to 1.5 eV too narrow. We have tested no fluoride, whose gap may be several eV too narrow."], "caution": "Some of these results are doubtful; see the notes after them.", "values": {"magnetic_order": "antiferromagnetic", "kind_of_order_is_decided_in_this_method": false, "net_moment_μB_per_formula_unit": 0.0, "site_moments_μB": {"V": [2.28, -2.28]}, "list_of_orders": [{"order": "spins opposed in 2/3 of the V–V pairs at 5.10 Å and 2/3 at 5.23 Å", "energy_meV_per_magnetic_atom": -0.6}, {"order": "spins opposed in 2/3 of the V–V pairs at 5.10 Å and half at 5.23 Å", "energy_meV_per_magnetic_atom": -0.6}, {"order": "spins opposed in 2/3 of the V–V pairs at 5.10 Å and 1/3 at 5.23 Å", "energy_meV_per_magnetic_atom": -0.5}, {"order": "the ground state's order (spins opposed in none of the V–V pairs at 5.10 Å and all at 5.23 Å)", "energy_meV_per_magnetic_atom": -0.5}, {"order": "parallel spins", "energy_meV_per_magnetic_atom": 0}]}, "structure": {"cell": {"a": 5.098, "c": 8.643}, "sites": [["Li", "2b", 0, 0, 0], ["Al", "2c", "1/3", "2/3", 0.25], ["V", "2d", "2/3", "1/3", 0.25], ["F", "12i", 0.0398, 0.3679, 0.1335]], "relaxed_in": "r²SCAN+U (U = 1 eV on V)", "starting_structure": "a calculated one from the Alexandria database"}, "ground_state": {"method": "r²SCAN+U", "program": "dft", "energy_above_hull_meV_per_atom": 61}, "notes_on_the_results": {"notes": ["By their coarse meshes of k-points, the list's energies can be several meV off.", "The lowest orders that were compared lie within 1 meV per magnetic atom of each other, so in this method the crystal would order only below about 10 K, if at all, unless other pairs of spins couple more strongly.", "The crystal lies 61 meV per atom above another structure of this formula, one built by analogy with a form of LiMnAlF₆, in space group P-31c too but with its atoms arranged differently.", "The magnetic order is undecided, since the lowest states are too close to rank with confidence. One of them has a net moment of 3.0 μB per formula unit, and the values are for another. Spins are parallel out to 5.10 Å, and opposed in all of the V–V pairs at 5.23 Å and in all at 7.30 Å. The spins form alternating (001) layers, 4.3 Å apart.", "This is the lowest state found from seven collinear starts. The list's distances and energies, per V, are from rougher runs with fewer k-points, on the structure relaxed from parallel spins. With the full k-points, and relaxed only where that promised a gain, this state lies 0.5 meV per V below parallel spins. Relaxing this order promised next to no gain, so its structure is the one to which the parallel start relaxed. The order that is lowest in the list has no final run to set against this one, so the pattern of the opposed spins is in doubt. The gap depends on the order: in r²SCAN+U and on the same k-points, another state, with a net moment of 3.0 μB per formula unit, has a gap that is 0.15 eV narrower. The list leaves out further states, from −0.2 up."]}}